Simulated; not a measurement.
{"material": "amorphous Li₃₅Si₃₀B₂₇Al₈ oxide", "nominal_atomic_percent": {"Al": 3.48, "B": 11.74, "Li": 15.22, "O": 56.52, "Si": 13.04}, "how_its_cells_were_made": "The learned potential PET-MAD-S 1.6 cooled 6 melts of about 100 atoms (starting temperature 3800 to 4200 K) at 110 to 120 K/ps, with its pressure corrected to DFT's, to 45% of their starting temperature, and then to 300 K in a few ps. VASP, in r²SCAN+rVV10 without spin, then relaxed each glass's atoms and volume at 0 K. Springs kept the hot anions from pairing. So fast a quench leaves more disorder than a real glass has, and the composition may really crystallise or unmix.", "caution": "Some of these results are doubtful; see the notes after them.", "cell": "Number 5 of 6. One cell's values scatter about the glass's.", "atoms_in_the_cell": {"Al": 3, "B": 12, "Li": 15, "O": 56, "Si": 13}, "structure": {"method": "A learned potential's quench, last relaxed in r²SCAN+rVV10 by our DFT code.", "cubic_cell_side_angstrom": 10.437, "positions_angstrom": {"Al": [[9.59, 6.92, 2.62], [7.32, 8.9, 8.95], [8.16, 10.15, 6.46]], "B": [[8.84, 5.43, 6.51], [1.31, 7.11, 0.43], [5.26, 6.25, 3.89], [5.21, 9.61, 0.26], [0.48, 2.19, 8.42], [2.09, 9.02, 4.11], [8.88, 1.32, 4.23], [5.11, 2.08, 6.44], [1.68, 6.15, 6.17], [7.06, 1.97, 2.79], [1.8, 6.91, 2.72], [6.16, 2.95, 0.71]], "Li": [[0.76, 10.26, 6.74], [8.21, 9.35, 3.31], [8.02, 4.19, 3.83], [3.86, 4.6, 5.46], [10.2, 7.18, 8.6], [3.0, 6.42, 8.84], [2.73, 1.97, 7.4], [4.06, 2.36, 10.08], [4.22, 6.5, 1.13], [3.05, 2.27, 4.62], [6.47, 7.13, 6.32], [1.7, 4.36, 3.77], [8.06, 2.76, 6.37], [7.38, 0.91, 10.16], [0.63, 3.24, 5.89]], "O": [[2.36, 9.3, 7.97], [7.63, 10.36, 8.07], [8.86, 4.32, 5.78], [2.75, 6.88, 6.81], [9.6, 9.11, 6.43], [8.38, 2.28, 3.38], [4.56, 6.33, 9.77], [3.59, 3.94, 3.6], [2.33, 7.75, 3.67], [2.3, 6.94, 1.4], [9.22, 4.81, 10.38], [7.17, 6.49, 0.03], [0.51, 6.91, 6.19], [5.35, 6.03, 5.14], [0.77, 6.08, 3.01], [8.92, 8.33, 9.51], [0.11, 7.62, 1.04], [4.55, 8.73, 6.54], [9.63, 10.19, 0.75], [1.23, 2.22, 4.24], [8.42, 6.68, 6.01], [0.14, 1.5, 9.56], [0.37, 3.59, 8.54], [8.24, 3.17, 8.49], [3.19, 1.22, 8.99], [1.75, 10.05, 3.31], [6.3, 4.93, 8.4], [3.96, 2.72, 6.25], [6.96, 1.94, 1.34], [5.97, 2.51, 9.69], [4.75, 3.05, 1.22], [5.3, 0.77, 6.05], [9.8, 0.43, 3.72], [6.48, 7.53, 8.24], [1.71, 9.98, 10.41], [6.76, 4.2, 0.78], [6.52, 9.57, 10.38], [6.19, 3.03, 3.38], [8.4, 8.18, 1.86], [1.37, 6.86, 9.59], [2.15, 9.24, 5.49], [9.23, 5.54, 7.86], [6.67, 0.58, 3.23], [9.6, 7.95, 4.06], [6.22, 2.68, 7.05], [5.19, 6.47, 2.67], [8.5, 5.55, 2.33], [8.49, 1.18, 5.53], [4.77, 9.5, 4.09], [1.84, 4.92, 5.72], [0.92, 1.44, 1.7], [4.24, 9.32, 9.76], [6.95, 9.18, 5.58], [0.86, 1.67, 7.25], [4.76, 9.99, 1.5], [4.16, 1.45, 3.2]], "Si": [[6.05, 6.33, 9.26], [2.91, 10.13, 9.3], [4.64, 3.02, 2.85], [0.53, 0.59, 0.38], [9.27, 8.62, 0.61], [9.39, 4.28, 8.88], [7.9, 5.28, 0.85], [5.12, 0.16, 2.94], [0.85, 1.0, 3.28], [6.6, 3.36, 8.47], [5.43, 9.69, 5.56], [9.65, 7.7, 5.63], [2.97, 8.49, 6.7]]}}, "density": {"method": "The volume that VASP's r²SCAN+rVV10 gave after the learned potential's quench.", "known_error": "It was 4% from the measured density (root mean square) in 45 oxide glasses and dense films.", "g_per_cm3": 2.3}, "thermal_conductivity": {"method": "Calculated by the harmonic theory of Allen and Feldman, in r²SCAN+rVV10 without spin, by our plane-wave PAW DFT code. That relaxed the cell's atoms again at its volume, to 0.003 eV/Å, and found its force constants by perturbation theory, at 500 eV and Γ. They were interpolated to 4×4×4 wavevectors, with the long-ranged forces of the Born charges. A mode's diffusivity sums its couplings to the others by the heat flux, and we gave that sum's delta function a Gaussian's standard deviation of 1.5 meV, which is four spacings of the lower half of the modes. The modes have Bose–Einstein statistics, and the structure is frozen at every temperature. Anharmonicity, the long free paths of sound waves, any electrons' heat and a film's interfaces are left out.", "known_error": "It usually reads low, and it failed its check on films. For about 55 bulk oxide glasses at room temperature, it gave a median 0.8 of the measured value, and 0.65 to 1.1 for eight in ten. About a quarter of those were measured as diffusivities, which we multiplied by our own heat capacities. For 19 oxide and nitride films the median was 0.8 too, but that range was 0.5 to 1.6, and it predicted the changes between one laboratory's films no better than assuming none. In–Zn and In–Ga–Zn oxides read 0.45 to 0.75, and no oxide of Hf or Zr could be checked. Other temperatures are nearly unchecked, and the cold values can be much lower still, as Si₃N₄'s was at 100 K.", "at_300_k_w_per_m_k": 0.862, "along_x_y_and_z_at_300_k_w_per_m_k": [0.785, 0.77, 1.03], "by_temperature_w_per_m_k": {"100 K": 0.414, "150 K": 0.585, "200 K": 0.707, "250 K": 0.796, "300 K": 0.862, "400 K": 0.953, "500 K": 1.01, "600 K": 1.05}}, "dielectric_response": {"method": "Perturbation theory in r²SCAN+rVV10 by our DFT code, on a shifted 2×2×2 mesh, with the ions' part from the harmonic modes at Γ. One soft mode can dominate that part in a cell.", "known_error": "These weren't themselves checked against measurements. In 356 oxide cells both constants were a median 2% above those of a method in VASP, whose static constant erred by about 25% against measured oxides. That one was 1.6 to 1.8 times too high for five of nine films with much La or Zr, and only 0.4 to 0.6 of the four highest measured constants, those of Nb₂O₅, SrTa₂O₆, LaLuO₃ and a bismuth borate.", "electronic_dielectric_constant": 2.37, "static_dielectric_constant": 5.93, "mean_born_charges_e": {"Al": 2.61, "B": 2.14, "Li": 1.07, "O": -1.61, "Si": 3.11}}, "notes_on_the_results": {"caution": ["In this cell, as last relaxed in r²SCAN+rVV10 by our DFT code, boron has only two neighbours within 2 Å at 1 of 12 sites. The learned potential's fast quench often leaves such atoms, which a real glass needn't have. In r²SCAN+rVV10, cells with them typically have a harmonic mode at 1,800 to 2,100 cm⁻¹, which cells without them lack."]}, "run_times": ["r²SCAN+rVV10 relaxation, perturbation theory with a field and Allen–Feldman sums in our DFT code (99 atoms): 343 s on 16 vCPUs (AMD EPYC)."]}